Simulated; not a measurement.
{"formula": "Cu2HfTe3", "space_group": "P2_1/m", "property": "spin–orbit splittings at the band edges", "method": {"name": "r²SCAN with spin–orbit coupling", "program": "dft", "known_error": "In our tests on 11 semiconductors with no atom heavier than tellurium, r²SCAN's split-off energies were typically 5% under the measured ones (in Carrier and Wei, arXiv:cond-mat/0403409), while its gaps are usually too narrow, and its spin splittings have had only one test against measurement (Sakano et al., arXiv:1205.3005)."}, "notes": ["The bands, and so the gap, were made self-consistent with spin–orbit coupling, with no atom moved.", "The crystal has an inversion, which with time reversal keeps every level twofold, so no band's spins are split.", "Coordinates of k are in the reciprocal axes of the conventional cell.", "The remaining notes are on the crystal's structure and ground state.", "r²SCAN+rVV10 puts Cu's and Ag's filled d levels too high, so such a compound's gap is typically 0.6 to 1.1 eV too narrow, and can close."], "caution": "Some of these results are doubtful; see the notes after them.", "structure": {"cell": {"a": 7.625, "b": 3.962, "c": 10.569, "beta": 105.32}, "sites": [["Cu", "2e", 0.0422, 0.25, 0.4316], ["Cu", "2e", 0.5823, 0.25, 0.0865], ["Hf", "2e", 0.2322, 0.25, 0.7061], ["Te", "2e", 0.5893, 0.25, 0.8372], ["Te", "2e", 0.7238, 0.25, 0.4936], ["Te", "2e", 0.9391, 0.25, 0.1727]], "relaxed_in": "r²SCAN+rVV10", "starting_structure": "a calculated one from the Alexandria database"}, "values": {"r²SCAN_gap_without_the_coupling_eV": 0.11, "r²SCAN_gap_with_the_coupling_eV": 0.09, "valence_top_at": "Γ", "conduction_bottom_at": "zone-boundary point k = (0, 0, 0.5)", "valence_spin_splitting_meV": 0, "valence_spin_splitting_coefficient_α_eV_Å": 0, "conduction_spin_splitting_meV": 0, "conduction_spin_splitting_coefficient_α_eV_Å": 0}, "ground_state": {"method": "r²SCAN+rVV10", "program": "dft", "energy_above_hull_meV_per_atom": 19, "magnetic_order": "none"}, "notes_on_the_results": {"notes": ["Without the coupling, the valence edge at Γ has three levels within 587 meV. With it, the second pair of levels there lies 382 meV lower than the first, and the third 674 meV lower. The closest fit to one threefold level has a split-off energy of 307 meV. That doesn't count as a value, since levels so far apart may be unrelated, and fit by chance.", "Without the coupling, the conduction edge isn't a threefold level that lies clear of the other bands, so it gets no split-off energy.", "The remaining notes are on the crystal's structure and ground state.", "The crystal lies 19 meV per atom above another structure of this formula, a measured one (COD 1540222) in space group C2/m."]}, "run_times": {"this_property": ["r²SCAN single point, 2 runs (12 atoms): 9 s (30 k-points) and 24 s (120 k-points) on 4 vCPUs (Intel Xeon).", "r²SCAN single point with band energies, 2 runs (12 atoms, 84 k-points): 8 s (bands at 38 k-points) and 18 s (bands at 133 k-points) on 16 vCPUs (AMD EPYC).", "r²SCAN single point with band energies (12 atoms, 84 k-points, bands at 10 k-points): 21 s on 4 vCPUs (Intel Xeon).", "r²SCAN+SOC single point with band energies (12 atoms, 48 k-points, with a search for the band edges over many further k-points): 44 s on 16 vCPUs (Intel Xeon).", "Together these used 22 vCPU-minutes."]}}